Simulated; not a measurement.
{"material": "ZrO2 with Ti on 6.25% of the cation sites, as a (001) film at 0% biaxial strain", "series": ["Fluorite oxides with 2 Ti on cation sites, in a cell of 32 formula units, as a (001) film at 0% strain: the host changes", "ZrO2 with 2 X on cation sites, in a cell of 32 formula units, as a (001) film at 0% strain: the element X changes", "ZrO2 with n Ti on cation sites, in a cell of 32 formula units, as a (001) film at 0% strain: the number n changes", "ZrO2 with 2 Ti on cation sites, in a cell of 32 formula units, as a (001) film: the strain changes"], "method": "Plane-wave PAW DFT in our DFT code, with static nuclei, in a neutral periodic cell of 32 formula units, Zr30Ti2O64. Structures were searched with the learned potential PET-MAD, which also proposed the steps, and relaxed on r²SCAN+rVV10's forces at the k-point (¼, ¼, ¼). Values in r²SCAN, PBEsol and LDA are each relaxed again in that functional, on its own lattice, and HSE06's are single points on the r²SCAN+rVV10 structures. Energies, gaps and charges are taken on four k-points that include Γ, after a search for lower electronic states, which also tries spin in the main method, and in the others if the gap is narrow. A gap is between the last filled and the first empty level there, a defect's included. The smooth cutoff is centred at 570 eV, or 510 eV in HSE06. The film is a bulk cell with no surfaces, whose plane is held at this strain from the same composition's stress-free polar phase (positive is tensile). It can stretch and shear out of that plane. The polar phase's long axis is a, its polar and spacer layers alternate along b, and its polar axis is c. Space groups are those of the pure oxides. The starting state was tested for a plateau by relaxing its atoms further, towards 0.001 eV/Å, and then its cell if they moved, and any fall of over 0.5 meV per formula unit was kept. The reversed states and any minimum on a route weren't tested so. The cations are in one fixed quasi-random arrangement. Coordinations are Hoppe's effective ones, with their weighted bond lengths. The dopants' and vacancies' sites aren't searched again in the reversed state, so it can differ in energy. Uniform reversal is a climbing elastic band on which the rows of anions along c are held in step, as is the ions' net shift along a and b. The atoms are otherwise free. A barrier is its top over the starting state. That top wasn't tested for a second unstable direction, so a lower way may lie beside it. The polarisation is half the charge that a reversal moves along c, by Berry phases. Those phases, and the images' and the reversed state's energies, are at (¼, ¼, ¼). The steepest slope is the field along c at which the band's own path would run downhill throughout. Nothing is relaxed in a field, so it only estimates the intrinsic coercive field. Real films switch by nuclei and moving walls, at lower fields. The free path holds no atoms, and its barrier depends on the cell's size. It was searched with PET-MAD, on which its way between the saddles rests. The other methods have only the saddle that is highest in the main one.", "known_errors": ["The checks against measurements give mean differences, for r²SCAN+rVV10 unless another method is named. Our marks were set beforehand. A value's is in brackets, and changes between compositions or stresses have to be within 50% of their size, with 80% going the right way.", "The polarisation by the tetragonal route, against spontaneous ones inferred from Y-doped HfO2 films: 12% off on 3 values (mark 20%). This met our marks.", "That polarisation, against √3 times the remanent one of (111) HfO2 films with Ce, Y or Zr: 2.1 times as large on 5 values (mark 20%); the changes are 46% off; 2 of 2 go the right way. This missed our marks. A remanent value counts only the part of a film that is polar and switches.", "The steepest slope of a uniform reversal's energy against its polarisation, on the route where it's least, against the coercive fields along c of (111) HfO2 films with Ce, Y or Zr: 7.7 times as large on 5 values (mark 50%). This missed our marks. Films switch by nuclei and moving walls.", "Barriers have no measured values. Other dopants weren't checked, nor the effects of vacancies or strain.", "VASP's r²SCAN+rVV10 differs by 4% on 22 barriers (of 74 meV per formula unit on average).", "In undoped crystals, on 24 barriers (of 106 meV per formula unit on average), the differences from the RPA are 5% for r²SCAN+rVV10, 7% for r²SCAN, 5% for PBEsol, 9% for LDA and 12% for HSE06.", "The free path is searched twice, the second time harder, and the lower sound one is kept. ", "Our DFT code warns that the Berry phases' mesh is coarse, but 2×2×4 k-points changed 15 polarisations by 0.3% at most.", "Another quasi-random arrangement of the dopants changed 48 uniform barriers by 11% on average, and 37 meV per formula unit at most."], "starting_state": {"r²SCAN+rVV10": {"a_b_c_A": [5.264, 5.04, 5.069], "angles_deg": [90.3, 90.0, 90.0], "volume_per_cation_site_A3": 33.62, "by_element": {"Ti": {"coordination": 5.7, "bond_A": 2.004, "bader_charge_e": 2.35}, "Zr": {"coordination": 6.7, "bond_A": 2.143, "bader_charge_e": 2.69}, "O": {"coordination": 3.3, "bond_A": 2.131, "bader_charge_e": -1.33}}, "mean_anion_shifts_from_fluorite_A": {"tetragonal_along_a": 0.365, "polar_along_c": 0.279, "antipolar_along_c": 0.276}, "mean_stress_in_the_plane_GPa": -0.1}, "gap_eV": {"r²SCAN+rVV10": 3.42, "HSE06": 4.68}}, "uniform_reversal": {"by the tetragonal structure": {"motion": "The threefold oxygens go back through their fluorite sites, and the same layers end polar.", "barrier_meV_per_formula_unit": {"r²SCAN+rVV10": 41.2, "r²SCAN": 39.0, "PBEsol": 41.5, "LDA": 41.0, "HSE06": 38.1}, "polarisation_uC_per_cm2": {"r²SCAN+rVV10": 52.6, "r²SCAN": 49.0, "PBEsol": 53.7, "LDA": 56.8}, "steepest_slope_as_a_field_there_and_back_MV_per_cm": {"r²SCAN+rVV10": [7.7, 10.7], "r²SCAN": [7.1, 10.4], "PBEsol": [8.1, 10.7], "LDA": [8.7, 10.8]}, "reversed_state's_energy_meV_per_formula_unit": {"r²SCAN+rVV10": 2.7, "r²SCAN": 3.1, "PBEsol": 2.5, "LDA": 2.5}, "r²SCAN+rVV10": {"tetragonal_minimum": "yes", "anions'_mean_travel_against_the_cations_A": 0.56, "effective_charge_of_an_anion_over_that_travel_e": -1.97, "images": {"charge_switched_uC_per_cm2": [0.0, 7.4, 14.8, 22.3, 29.6, 40.6, 52.3, 60.9, 69.6, 77.6, 88.4, 97.4, 105.2], "energy_meV_per_formula_unit": [0.0, 5.4, 16.9, 26.7, 30.1, 25.3, 20.3, 26.5, 36.8, 41.4, 30.7, 11.1, 2.7], "largest_force_left_eV_per_A": 0.03}}, "top": {"r²SCAN+rVV10": {"a_b_c_A": [5.264, 5.04, 5.086], "angles_deg": [89.8, 89.8, 90.0], "volume_per_cation_site_A3": 33.73, "by_element": {"Ti": {"coordination": 4.5, "bond_A": 1.925, "bader_charge_e": 2.34}, "Zr": {"coordination": 6.3, "bond_A": 2.13, "bader_charge_e": 2.69}, "O": {"coordination": 3.1, "bond_A": 2.114, "bader_charge_e": -1.33}}, "mean_anion_shifts_from_fluorite_A": {"tetragonal_along_a": 0.327, "polar_along_c": -0.129, "antipolar_along_c": -0.098}, "mean_stress_in_the_plane_GPa": -1.0}, "gap_eV": {"r²SCAN+rVV10": 3.59, "HSE06": 4.86}}}, "with the layers changing roles": {"motion": "The spacer layers turn polar as the polar ones turn into spacers. Halfway is the Pbcn structure, or the tetragonal one where the antipolar shift vanishes.", "barrier_meV_per_formula_unit": {"r²SCAN+rVV10": 36.8, "r²SCAN": 32.2, "PBEsol": 37.8, "LDA": 39.4, "HSE06": 32.9}, "polarisation_uC_per_cm2": {"r²SCAN+rVV10": 52.3, "r²SCAN": 48.6, "PBEsol": 53.5, "LDA": 56.7}, "steepest_slope_as_a_field_there_and_back_MV_per_cm": {"r²SCAN+rVV10": [9.3, 9.3], "r²SCAN": [8.1, 8.1], "PBEsol": [9.4, 9.4], "LDA": [10.2, 10.2]}, "reversed_state's_energy_meV_per_formula_unit": {"r²SCAN+rVV10": 0.0, "r²SCAN": 0.0, "PBEsol": 0.0, "LDA": 0.0}, "antipolar_shift_near_halfway_A": {"r²SCAN+rVV10": 0.02, "r²SCAN": 0.04, "PBEsol": 0.02, "LDA": 0.02}, "r²SCAN+rVV10": {"anions'_mean_travel_against_the_cations_A": 0.557, "effective_charge_of_an_anion_over_that_travel_e": -1.97, "images": {"charge_switched_uC_per_cm2": [0.0, 10.0, 19.8, 30.9, 38.3, 45.3, 52.2, 59.2, 66.3, 73.7, 84.8, 94.6, 104.6], "energy_meV_per_formula_unit": [0.0, 10.8, 28.9, 36.8, 34.4, 30.5, 28.9, 30.5, 34.4, 36.8, 28.9, 10.8, 0.0], "largest_force_left_eV_per_A": 0.03}}, "top": {"r²SCAN+rVV10": {"a_b_c_A": [5.264, 5.04, 5.084], "angles_deg": [90.7, 89.3, 90.0], "volume_per_cation_site_A3": 33.72, "by_element": {"Ti": {"coordination": 5.0, "bond_A": 1.947, "bader_charge_e": 2.35}, "Zr": {"coordination": 6.2, "bond_A": 2.128, "bader_charge_e": 2.69}, "O": {"coordination": 3.1, "bond_A": 2.114, "bader_charge_e": -1.34}}, "mean_anion_shifts_from_fluorite_A": {"tetragonal_along_a": 0.326, "polar_along_c": -0.108, "antipolar_along_c": 0.102}, "mean_stress_in_the_plane_GPa": -1.2}, "gap_eV": {"r²SCAN+rVV10": 3.61, "HSE06": 4.89}}}, "across the cation planes": {"motion": "The threefold oxygens go on through a plane of cations, by the Pbcm structure. That moves charge the opposite way to the other two routes.", "barrier_meV_per_formula_unit": {"r²SCAN+rVV10": 120.7, "r²SCAN": 136.2, "PBEsol": 124.8, "LDA": 119.6, "HSE06": 155.6}, "polarisation_uC_per_cm2": {"r²SCAN+rVV10": 68.5, "r²SCAN": 71.4, "PBEsol": 67.9, "LDA": 66.7}, "steepest_slope_as_a_field_there_and_back_MV_per_cm": {"r²SCAN+rVV10": [12.9, 12.9], "r²SCAN": [13.7, 13.7], "PBEsol": [13.7, 13.7], "LDA": [14.2, 13.8]}, "reversed_state's_energy_meV_per_formula_unit": {"r²SCAN+rVV10": 0.1, "r²SCAN": 0.2, "PBEsol": 0.2, "LDA": 0.2}, "r²SCAN+rVV10": {"anions'_mean_travel_against_the_cations_A": 0.71, "effective_charge_of_an_anion_over_that_travel_e": -2.02, "images": {"charge_switched_uC_per_cm2": [0.0, 8.8, 19.7, 33.6, 50.4, 68.3, 88.2, 104.6, 117.6, 128.2, 136.9], "energy_meV_per_formula_unit": [0.0, 7.3, 31.4, 68.7, 105.1, 120.7, 102.3, 65.6, 30.5, 7.4, 0.1], "largest_force_left_eV_per_A": 0.03}}, "top": {"r²SCAN+rVV10": {"a_b_c_A": [5.264, 5.04, 4.952], "volume_per_cation_site_A3": 32.85, "by_element": {"Ti": {"coordination": 5.5, "bond_A": 1.983, "bader_charge_e": 2.34}, "Zr": {"coordination": 6.2, "bond_A": 2.133, "bader_charge_e": 2.68}, "O": {"coordination": 3.1, "bond_A": 2.108, "bader_charge_e": -1.33}}, "mean_anion_shifts_from_fluorite_A": {"tetragonal_along_a": 0.368, "polar_along_c": 0.618, "antipolar_along_c": 0.618}, "mean_stress_in_the_plane_GPa": 1.6}, "gap_eV": {"r²SCAN+rVV10": 3.55, "HSE06": 4.75}}}}, "easiest_uniform_route": {"r²SCAN+rVV10": "with the layers changing roles", "r²SCAN": "with the layers changing roles", "PBEsol": "with the layers changing roles", "LDA": "with the layers changing roles or by the tetragonal structure (within 2 meV)", "HSE06": "with the layers changing roles"}, "lowest_free_path_found": {"search": "PET-MAD relaxed 14 paths, towards 3 reversed states. The one that was kept, by its r²SCAN+rVV10 top, began as the route with the layers changing roles, taken as a moving front. It has 2 high summits in PET-MAD, of which r²SCAN+rVV10 refined 1.", "barrier_meV_per_formula_unit": {"r²SCAN+rVV10": 28.2, "r²SCAN": 25.4, "PBEsol": 29.4, "LDA": 30.5, "HSE06": 23.0}, "r²SCAN+rVV10": {"barrier_eV_per_cell": 0.9, "barrier_over_the_lowest_uniform_one": 0.77, "rows_of_oxygen_at_the_top": {"under a fifth of the way": 7, "on their way": 9, "over four fifths of the way": 0}}, "top": {"r²SCAN+rVV10": {"a_b_c_A": [5.264, 5.04, 5.091], "angles_deg": [91.1, 89.5, 90.0], "volume_per_cation_site_A3": 33.76, "by_element": {"Ti": {"coordination": 5.0, "bond_A": 1.936, "bader_charge_e": 2.35}, "Zr": {"coordination": 6.3, "bond_A": 2.131, "bader_charge_e": 2.69}, "O": {"coordination": 3.1, "bond_A": 2.115, "bader_charge_e": -1.34}}, "mean_anion_shifts_from_fluorite_A": {"tetragonal_along_a": 0.331, "polar_along_c": 0.12, "antipolar_along_c": 0.119}, "mean_stress_in_the_plane_GPa": -1.1}, "gap_eV": {"r²SCAN+rVV10": 3.71, "HSE06": 4.99}}}, "changes": {"from": "ZrO2 with Ti on 6.25% of the cation sites, stress-free", "the barrier to uniform reversal by the tetragonal structure, in meV per formula unit": {"r²SCAN+rVV10": 3.5, "r²SCAN": 2.8, "PBEsol": 3.6, "LDA": 2.7, "HSE06": 2.9, "methods_agree_on_the_sign": "yes"}, "the barrier to uniform reversal with the layers changing roles, in meV per formula unit": "Not compared, as the two cases' bands pass by different structures halfway.", "the barrier to uniform reversal across the cation planes, in meV per formula unit": {"r²SCAN+rVV10": 3.4, "r²SCAN": 5.1, "PBEsol": 3.3, "LDA": 2.5, "HSE06": 5.2, "methods_agree_on_the_sign": "yes"}, "the barrier on the lowest free path found, in meV per formula unit": {"r²SCAN+rVV10": -0.5, "r²SCAN": -0.7, "PBEsol": -0.8, "LDA": -0.1, "HSE06": -1.6, "methods_agree_on_the_sign": "too close to tell", "note": "In the other case the free path's top may not be its true saddle."}, "the polarisation that reverses by the tetragonal structure, in μC/cm²": {"r²SCAN+rVV10": -0.2, "r²SCAN": -0.4, "PBEsol": -0.2, "LDA": 0.0, "methods_agree_on_the_sign": "too close to tell"}, "the polarisation that reverses across the cation planes, in μC/cm²": {"r²SCAN+rVV10": 0.2, "r²SCAN": 0.4, "PBEsol": 0.2, "LDA": 0.1, "methods_agree_on_the_sign": "too close to tell"}}, "r²SCAN+rVV10_structure_at_the_top_with_the_layers_changing_roles": {"cell_A": [[10.528, 0.0, 0.0], [0.0, 10.081, 0.0], [0.122, -0.119, 10.167]], "fractional_positions": {"Ti": "0.0139 0.9980 0.0208; 0.2299 0.5068 0.2768", "Zr": "0.0099 0.9962 0.5274; 0.9940 0.2433 0.2657; 0.9924 0.2547 0.7767; 0.0078 0.4954 0.0251; 0.0091 0.4966 0.5248; 0.9911 0.7510 0.2703; 0.9941 0.7589 0.7810; 0.2374 0.0008 0.2745; 0.2440 0.0003 0.7753; 0.2580 0.2656 0.0344; 0.2594 0.2536 0.5212; 0.2425 0.4979 0.7750; 0.2562 0.7580 0.0267; 0.2567 0.7506 0.5229; 0.5036 0.0001 0.0278; 0.5058 0.9932 0.5249; 0.5021 0.2487 0.2787; 0.4891 0.2549 0.7765; 0.5033 0.5021 0.0287; 0.5095 0.4914 0.5266; 0.4988 0.7472 0.2754; 0.4919 0.7537 0.7746; 0.7453 0.9930 0.2750; 0.7422 0.0031 0.7745; 0.7476 0.2535 0.0217; 0.7622 0.2527 0.5258; 0.7477 0.4971 0.2724; 0.7434 0.5002 0.7762; 0.7498 0.7548 0.0247; 0.7611 0.7542 0.5293", "O": "0.1576 0.1212 0.1327; 0.0922 0.1191 0.3849; 0.1626 0.1118 0.6304; 0.0771 0.1052 0.8829; 0.1013 0.3720 0.1492; 0.1616 0.3779 0.3935; 0.1041 0.3651 0.6456; 0.1446 0.3656 0.8976; 0.1600 0.6197 0.1401; 0.0873 0.6131 0.3784; 0.1642 0.6093 0.6285; 0.0882 0.6145 0.8834; 0.0945 0.8771 0.1433; 0.1480 0.8675 0.3966; 0.1051 0.8658 0.6481; 0.1481 0.8693 0.8986; 0.4112 0.1540 0.1256; 0.3441 0.1254 0.3827; 0.4112 0.1348 0.6329; 0.3309 0.1440 0.8817; 0.3439 0.4074 0.1557; 0.4098 0.3643 0.4087; 0.3539 0.3813 0.6498; 0.3940 0.3866 0.9009; 0.4146 0.6563 0.1207; 0.3327 0.6194 0.3739; 0.4124 0.6362 0.6290; 0.3362 0.6400 0.8803; 0.3491 0.8960 0.1454; 0.3989 0.8675 0.4020; 0.3526 0.8800 0.6487; 0.3972 0.8861 0.8978; 0.6600 0.1143 0.1325; 0.5909 0.1052 0.3789; 0.6625 0.1098 0.6255; 0.5851 0.1178 0.8817; 0.5994 0.3720 0.1498; 0.6570 0.3643 0.3978; 0.6058 0.3659 0.6512; 0.6435 0.3743 0.9011; 0.6580 0.6149 0.1327; 0.5863 0.6037 0.3766; 0.6640 0.6107 0.6281; 0.5888 0.6177 0.8814; 0.5987 0.8721 0.1504; 0.6504 0.8620 0.3991; 0.6042 0.8672 0.6497; 0.6473 0.8749 0.9008; 0.9139 0.1140 0.1238; 0.8418 0.1352 0.3780; 0.9124 0.1374 0.6314; 0.8303 0.1518 0.8714; 0.8516 0.3654 0.1505; 0.9071 0.3777 0.3968; 0.8557 0.3840 0.6491; 0.8943 0.3910 0.8981; 0.9044 0.6227 0.1351; 0.8389 0.6358 0.3823; 0.9160 0.6409 0.6307; 0.8373 0.6492 0.8757; 0.8458 0.8638 0.1566; 0.9001 0.8822 0.3994; 0.8564 0.8842 0.6528; 0.9027 0.8969 0.9081"}}, "run_times": ["tighter r²SCAN+rVV10 relaxations of the phases in our DFT code, 6 runs (96 atoms): 83 to 166 s each on 8 vCPUs (Intel Xeon).", "one route's r²SCAN+rVV10 relaxations and elastic bands in our DFT code, with starts and steps from PET-MAD, 3 runs (96 atoms): 856 to 1,248 s each on 8 vCPUs (AMD EPYC, Intel Xeon).", "a search for paths with PET-MAD, and its r²SCAN+rVV10 saddles in our DFT code, 2 runs (96 atoms): 1,039 to 1,860 s each on 16 vCPUs (AMD EPYC, Intel Xeon).", "r²SCAN+rVV10 single points in our DFT code, with a search for lower electronic states and Bader charges (96 atoms): 4,077 s on 8 vCPUs (Intel Xeon).", "the phases, bands and saddle relaxed again in r²SCAN, in our DFT code, with steps from PET-MAD (96 atoms): 2,177 s on 8 vCPUs (Intel Xeon).", "tighter r²SCAN relaxations of the phases in our DFT code (96 atoms): 1,112 s on 8 vCPUs (Intel Xeon).", "r²SCAN single points in our DFT code, with a search for lower electronic states (96 atoms): 781 s on 8 vCPUs (Intel Xeon).", "the phases, bands and saddle relaxed again in PBEsol, in our DFT code, with steps from PET-MAD (96 atoms): 1,150 s on 8 vCPUs (Intel Xeon).", "tighter PBEsol relaxations of the phases in our DFT code (96 atoms): 459 s on 8 vCPUs (Intel Xeon).", "PBEsol single points in our DFT code, with a search for lower electronic states (96 atoms): 219 s on 8 vCPUs (Intel Xeon).", "the phases, bands and saddle relaxed again in LDA, in our DFT code, with steps from PET-MAD (96 atoms): 3,605 s on 8 vCPUs (Intel Xeon).", "tighter LDA relaxations of the phases in our DFT code (96 atoms): 189 s on 8 vCPUs (AMD EPYC).", "LDA single points in our DFT code, with a search for lower electronic states (96 atoms): 171 s on 8 vCPUs (AMD EPYC).", "HSE06 single points in our DFT code, with a search for lower electronic states (96 atoms): 2,338 s on 16 vCPUs (Intel Xeon).", "r²SCAN+rVV10 single points in our DFT code, with a search for lower electronic states and Berry phases (96 atoms): 3,365 s on 8 vCPUs (Intel Xeon).", "r²SCAN single points in our DFT code, with a search for lower electronic states and Berry phases (96 atoms): 1,500 s on 8 vCPUs (AMD EPYC).", "PBEsol single points in our DFT code, with a search for lower electronic states and Berry phases (96 atoms): 762 s on 8 vCPUs (Intel Xeon).", "LDA single points in our DFT code, with a search for lower electronic states and Berry phases (96 atoms): 425 s on 8 vCPUs (AMD EPYC)."]}